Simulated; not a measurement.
{"formula": "Sr10Fe10O29", "space_group": "Pmmm", "property": "band gap", "method": {"name": "HSE06, without phonons or spin–orbit coupling", "program": "dft", "known_error": "In our tests HSE06 left no gap in two magnets that are measured to have one of about 1 eV or more."}, "notes": ["The calculation keeps the crystal's symmetry, so it could miss a gap that needs orbitals or charges to order, or atoms to pair.", "The remaining notes are on the crystal's structure and ground state.", "r²SCAN+U can choose the wrong magnetic order, or give one to a crystal that really has none."], "caution": "The crystal's structure or ground state is in some doubt; see the notes after the results.", "structure": {"cell": {"a": 3.846, "b": 7.735, "c": 19.331}, "sites": [["Sr", "2m", 0, 0.2348, 0], ["Sr", "4u", 0, 0.246, 0.202], ["Sr", "4u", 0, 0.2502, 0.4006], ["Fe", "1d", 0.5, 0, 0.5], ["Fe", "1h", 0.5, 0.5, 0.5], ["Fe", "2s", 0.5, 0, 0.1005], ["Fe", "2s", 0.5, 0, 0.3003], ["Fe", "2t", 0.5, 0.5, 0.1045], ["Fe", "2t", 0.5, 0.5, 0.3009], ["O", "1b", 0.5, 0, 0], ["O", "1c", 0, 0, 0.5], ["O", "1g", 0, 0.5, 0.5], ["O", "2p", 0.5, 0.2491, 0.5], ["O", "2q", 0, 0, 0.1005], ["O", "2q", 0, 0, 0.2997], ["O", "2r", 0, 0.5, 0.0843], ["O", "2r", 0, 0.5, 0.3008], ["O", "2s", 0.5, 0, 0.1999], ["O", "2s", 0.5, 0, 0.3991], ["O", "2t", 0.5, 0.5, 0.2009], ["O", "2t", 0.5, 0.5, 0.4013], ["O", "4v", 0.5, 0.2473, 0.3002], ["O", "4v", 0.5, 0.2589, 0.094]], "relaxed_in": "r²SCAN+U (U = 2.5 eV on Fe)", "starting_structure": "a calculated one from the Materials Project"}, "values": {"band_gap_eV": 0.0, "sizes_of_the_largest_moments_within_atomic_spheres_μB": {"Fe": 3.68, "O": 0.12}}, "measured": ["Measured on SrFeO2.9 (alloy, perovskite): ordered moment 2.3 μB (for Fe, 4 K, average over Fe3+ and Fe4+, oxygen-deficient)."], "ground_state": {"method": "r²SCAN+U", "program": "dft", "energy_above_hull_meV_per_atom": 7, "band_gap_eV": 0.0, "magnetic_order": "ferrimagnetic", "kind_of_order_is_decided_in_this_method": false}, "notes_on_the_results": {"notes": ["Neither spin has a gap at the Fermi level in HSE06.", "The remaining notes are on the crystal's structure and ground state.", "The magnetic order is undecided, since the lowest states are too close to rank with confidence.", "The crystal comes out as a metal with its U, which suits insulators: a U favours moments, and an order of charges or orbitals that would open a gap can be missed."]}, "run_times": {"this_property": ["HSE06 single point with band energies, 2 runs (49 atoms, 24 k-points, bands at 10 k-points, spin-polarised): 1.8 to 2.7 min each on 32 vCPUs (AMD EPYC).", "PBEsol+U single point, 6 runs (49 atoms, 8 k-points, spin-polarised): 27 to 39 s each on 4 vCPUs (AMD EPYC), summing to 3.4 min.", "PBEsol+U search for the lowest filling of the orbitals (49 atoms, 8 k-points, spin-polarised, light settings): 55 s on 4 vCPUs (AMD EPYC).", "Together these used 2.7 vCPU-hours."]}}